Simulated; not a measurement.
{"series": "recombinative desorption, as the face changes (reaction: C₂H₅* + H* → C₂H₆(g); crystal: GaP; cover of the other sites: none)", "what_changes": "the face", "about": "These values are gathered from the members' own records, and the series may have further members that aren't given here. A pair of members is compared in the methods that have both. The methods disagree on it if two put it in opposite orders, each by more than any stated margin, and it's otherwise too close to tell if one is within that margin. Signs are counted likewise. A percentage is null where the mean size is within the margin. Agreement between methods doesn't show that they're right.", "quantities": [{"quantity": "the barrier from the lowest earlier minimum on the surface to the saddle, in eV", "methods_and_checks": ["Plane-wave PAW DFT on slabs in VASP 6.6.1, with no zero-point terms. A learned potential proposed the structures, r²SCAN+rVV10 converged them, and any other method is a single point on those. This sort of step missed our check against measurements. Against 6 measured barriers to the desorption of H₂ from Si, Ge and diamond, and of HCl and HBr from Ge, with zero-point terms added and the lowest of our mechanisms for each, r²SCAN+rVV10 was off by 0.33 eV on average (15% of their mean size), and too high in 4. On the same structures the error was 0.34 eV (15%) in HSE06-D3(BJ), 0.43 eV (19%) in rev-vdW-DF2, 0.49 eV (21%) in RPBE. Of 8 differences over 0.3 eV between those cases, r²SCAN+rVV10 had the right sign in 8, and was off by 0.63 eV (39%) on average. Most of the references rest on desorption peaks with an assumed prefactor, and are uncertain by about 15%. The largest misses, on diamond, are each for one mechanism. These checks, and any counts of repeated searches, are from calculations in our DFT code, another code. On our DFT code's structures for 81 cases, VASP's barriers and energies differed from that code's by a mean 0.016 eV in r²SCAN+rVV10 (1.4% of their mean size), by 0.009 eV or less in HSE06-D3(BJ) and RPBE (under 1%), and by 0.031 eV in rev-vdW-DF2 (3%). In the 38 quickest of 64 cases that were repeated whole, r²SCAN+rVV10's values differed by a median 0.013 eV (1%). But three of those searches ended with another path or site, and had values up to fourfold, or 1.5 eV, apart. RPBE has no dispersion term, so can put a state that dispersion binds, as it does a large adsorbed molecule, far too high. The methods' agreement is therefore also counted without it."], "members": [{"member": "(001)-2×4 with mixed dimers, at the two atoms of one dimer (Ga–C₂H₅ and P–H)", "note": "Its own record lists a doubt.", "r²SCAN+rVV10": 1.54, "HSE06-D3(BJ)": 1.61, "rev-vdW-DF2": 1.52, "RPBE": 1.56}, {"member": "(110), at two bonded surface atoms (Ga–C₂H₅ and P–H)", "note": "Its own record lists a doubt.", "r²SCAN+rVV10": 1.73, "HSE06-D3(BJ)": 1.82, "rev-vdW-DF2": 1.67, "RPBE": 1.72}], "agreement": {"margin": 0.03, "all methods but RPBE": {"on_each_member's_sign": {"agree": 2, "disagree": 0}, "on_each_pair's_order": {"agree": 1, "disagree": 0}}, "all methods": {"on_each_member's_sign": {"agree": 2, "disagree": 0}, "on_each_pair's_order": {"agree": 1, "disagree": 0}}, "HSE06-D3(BJ) against r²SCAN+rVV10": {"on_each_member's_sign": {"agree": 2, "disagree": 0}, "on_each_pair's_order": {"agree": 1, "disagree": 0}, "mean_difference": 0.08, "mean_absolute_difference_as_percent_of_the_mean_size": 4.9, "mean_absolute_difference_in_changes_between_members_as_percent_of_their_mean_size": 10.5}, "rev-vdW-DF2 against r²SCAN+rVV10": {"on_each_member's_sign": {"agree": 2, "disagree": 0}, "on_each_pair's_order": {"agree": 1, "disagree": 0}, "mean_difference": -0.04, "mean_absolute_difference_as_percent_of_the_mean_size": 2.4, "mean_absolute_difference_in_changes_between_members_as_percent_of_their_mean_size": 21.1}, "RPBE against r²SCAN+rVV10": {"on_each_member's_sign": {"agree": 2, "disagree": 0}, "on_each_pair's_order": {"agree": 1, "disagree": 0}, "mean_difference": 0.005, "mean_absolute_difference_as_percent_of_the_mean_size": 0.9, "mean_absolute_difference_in_changes_between_members_as_percent_of_their_mean_size": 15.8}}}, {"quantity": "the largest rise on the whole way from the reactants to the products, any desorption included, in eV", "methods_and_checks": ["Plane-wave PAW DFT on slabs in VASP 6.6.1, with no zero-point terms. A learned potential proposed the structures, r²SCAN+rVV10 converged them, and any other method is a single point on those. This sort of step missed our check against measurements. Against 6 measured barriers to the desorption of H₂ from Si, Ge and diamond, and of HCl and HBr from Ge, with zero-point terms added and the lowest of our mechanisms for each, r²SCAN+rVV10 was off by 0.33 eV on average (15% of their mean size), and too high in 4. On the same structures the error was 0.34 eV (15%) in HSE06-D3(BJ), 0.43 eV (19%) in rev-vdW-DF2, 0.49 eV (21%) in RPBE. Of 8 differences over 0.3 eV between those cases, r²SCAN+rVV10 had the right sign in 8, and was off by 0.63 eV (39%) on average. Most of the references rest on desorption peaks with an assumed prefactor, and are uncertain by about 15%. The largest misses, on diamond, are each for one mechanism. These checks, and any counts of repeated searches, are from calculations in our DFT code, another code. On our DFT code's structures for 81 cases, VASP's barriers and energies differed from that code's by a mean 0.016 eV in r²SCAN+rVV10 (1.4% of their mean size), by 0.009 eV or less in HSE06-D3(BJ) and RPBE (under 1%), and by 0.031 eV in rev-vdW-DF2 (3%). In the 38 quickest of 64 cases that were repeated whole, r²SCAN+rVV10's values differed by a median 0.013 eV (1%). But three of those searches ended with another path or site, and had values up to fourfold, or 1.5 eV, apart. RPBE has no dispersion term, so can put a state that dispersion binds, as it does a large adsorbed molecule, far too high. The methods' agreement is therefore also counted without it."], "members": [{"member": "(001)-2×4 with mixed dimers, at the two atoms of one dimer (Ga–C₂H₅ and P–H)", "note": "Its own record lists a doubt.", "r²SCAN+rVV10": 1.54, "HSE06-D3(BJ)": 1.61, "rev-vdW-DF2": 1.52, "RPBE": 1.56}, {"member": "(110), at two bonded surface atoms (Ga–C₂H₅ and P–H)", "note": "Its own record lists a doubt.", "r²SCAN+rVV10": 1.73, "HSE06-D3(BJ)": 1.82, "rev-vdW-DF2": 1.67, "RPBE": 1.72}], "agreement": {"margin": 0.03, "all methods but RPBE": {"on_each_member's_sign": {"agree": 2, "disagree": 0}, "on_each_pair's_order": {"agree": 1, "disagree": 0}}, "all methods": {"on_each_member's_sign": {"agree": 2, "disagree": 0}, "on_each_pair's_order": {"agree": 1, "disagree": 0}}, "HSE06-D3(BJ) against r²SCAN+rVV10": {"on_each_member's_sign": {"agree": 2, "disagree": 0}, "on_each_pair's_order": {"agree": 1, "disagree": 0}, "mean_difference": 0.08, "mean_absolute_difference_as_percent_of_the_mean_size": 4.9, "mean_absolute_difference_in_changes_between_members_as_percent_of_their_mean_size": 10.5}, "rev-vdW-DF2 against r²SCAN+rVV10": {"on_each_member's_sign": {"agree": 2, "disagree": 0}, "on_each_pair's_order": {"agree": 1, "disagree": 0}, "mean_difference": -0.04, "mean_absolute_difference_as_percent_of_the_mean_size": 2.4, "mean_absolute_difference_in_changes_between_members_as_percent_of_their_mean_size": 21.1}, "RPBE against r²SCAN+rVV10": {"on_each_member's_sign": {"agree": 2, "disagree": 0}, "on_each_pair's_order": {"agree": 1, "disagree": 0}, "mean_difference": 0.005, "mean_absolute_difference_as_percent_of_the_mean_size": 0.9, "mean_absolute_difference_in_changes_between_members_as_percent_of_their_mean_size": 15.8}}}, {"quantity": "the reaction energy, in eV", "methods_and_checks": ["Plane-wave PAW DFT on slabs in VASP 6.6.1, with no zero-point terms. A learned potential proposed the structures, r²SCAN+rVV10 converged them, and any other method is a single point on those. This sort of step missed our check against measurements. Against 6 measured barriers to the desorption of H₂ from Si, Ge and diamond, and of HCl and HBr from Ge, with zero-point terms added and the lowest of our mechanisms for each, r²SCAN+rVV10 was off by 0.33 eV on average (15% of their mean size), and too high in 4. On the same structures the error was 0.34 eV (15%) in HSE06-D3(BJ), 0.43 eV (19%) in rev-vdW-DF2, 0.49 eV (21%) in RPBE. Of 8 differences over 0.3 eV between those cases, r²SCAN+rVV10 had the right sign in 8, and was off by 0.63 eV (39%) on average. Most of the references rest on desorption peaks with an assumed prefactor, and are uncertain by about 15%. The largest misses, on diamond, are each for one mechanism. These checks, and any counts of repeated searches, are from calculations in our DFT code, another code. On our DFT code's structures for 81 cases, VASP's barriers and energies differed from that code's by a mean 0.016 eV in r²SCAN+rVV10 (1.4% of their mean size), by 0.009 eV or less in HSE06-D3(BJ) and RPBE (under 1%), and by 0.031 eV in rev-vdW-DF2 (3%). In the 38 quickest of 64 cases that were repeated whole, r²SCAN+rVV10's values differed by a median 0.013 eV (1%). But three of those searches ended with another path or site, and had values up to fourfold, or 1.5 eV, apart. RPBE has no dispersion term, so can put a state that dispersion binds, as it does a large adsorbed molecule, far too high. The methods' agreement is therefore also counted without it."], "members": [{"member": "(001)-2×4 with mixed dimers, at the two atoms of one dimer (Ga–C₂H₅ and P–H)", "note": "Its own record lists a doubt.", "r²SCAN+rVV10": 0.2, "HSE06-D3(BJ)": 0.22, "rev-vdW-DF2": 0.11, "RPBE": -0.3}, {"member": "(110), at two bonded surface atoms (Ga–C₂H₅ and P–H)", "note": "Its own record lists a doubt.", "r²SCAN+rVV10": 0.19, "HSE06-D3(BJ)": 0.26, "rev-vdW-DF2": 0.11, "RPBE": -0.46}], "agreement": {"margin": 0.03, "all methods but RPBE": {"on_each_member's_sign": {"agree": 2, "disagree": 0}, "on_each_pair's_order": {"agree": 0, "disagree": 0, "too_close_to_tell": 1}}, "all methods": {"on_each_member's_sign": {"agree": 0, "disagree": 2}, "on_each_pair's_order": {"agree": 0, "disagree": 1}}, "HSE06-D3(BJ) against r²SCAN+rVV10": {"on_each_member's_sign": {"agree": 2, "disagree": 0}, "on_each_pair's_order": {"agree": 0, "disagree": 0, "too_close_to_tell": 1}, "mean_difference": 0.045, "mean_absolute_difference_as_percent_of_the_mean_size": 23.1, "mean_absolute_difference_in_changes_between_members_as_percent_of_their_mean_size": null}, "rev-vdW-DF2 against r²SCAN+rVV10": {"on_each_member's_sign": {"agree": 2, "disagree": 0}, "on_each_pair's_order": {"agree": 0, "disagree": 0, "too_close_to_tell": 1}, "mean_difference": -0.085, "mean_absolute_difference_as_percent_of_the_mean_size": 43.6, "mean_absolute_difference_in_changes_between_members_as_percent_of_their_mean_size": null}, "RPBE against r²SCAN+rVV10": {"on_each_member's_sign": {"agree": 0, "disagree": 2}, "on_each_pair's_order": {"agree": 0, "disagree": 0, "too_close_to_tell": 1}, "mean_difference": -0.575, "mean_absolute_difference_as_percent_of_the_mean_size": 294.9, "mean_absolute_difference_in_changes_between_members_as_percent_of_their_mean_size": null}}}]}